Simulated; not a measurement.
{"formula": "FeTaTe5", "space_group": "Cmcm", "property": "electric field gradients and quadrupole couplings", "method": {"name": "r²SCAN+rVV10", "program": "dft", "known_error": "In our tests on 74 crystals, none a known magnet or with a U, 83 quadrupole couplings lay typically 10% from the measured ones, but small ones can be far off, and in four salts with nearly degenerate d orbitals Fe's Mössbauer splittings were mostly 1.6 to 3 times too large."}, "notes": ["The gradients are for atoms at rest. Vzz is the tensor's principal value of largest size. A coupling is the size of eQVzz/h, for the isotope's tabulated quadrupole moment Q (Stone, IAEA, INDC(NDS)-0833, 2021). A site's number counts its element's sites in the structure's order.", "Spin–orbit coupling is left out, which can move the gradients at and beside Ta and Te. In our tests it moved some heavy elements' by next to nothing, and Bi's in Bi₂Se₃ by over half.", "The gradients are those of the magnetic state, whose order, uneven filling of the orbitals or slight distortion can give a site a gradient or an asymmetry that the structure's symmetry forbids. Where it makes a site's atoms differ, the largest is given. An NQR line leaves out the hyperfine field of that order, which would split it.", "The remaining notes are on the crystal's structure and ground state.", "r²SCAN+rVV10 can give a metal moments that are too large, or that the real one lacks, and can choose the wrong order."], "caution": "Some of these results are doubtful; see the notes after them.", "values": {"sites": {"Fe": {"Vzz_1e21_V_per_m2": 7.8, "asymmetry": 0.14}, "Ta": {"Vzz_1e21_V_per_m2": 3.14, "asymmetry": 0.05, "Vzz_axis": "along a", "isotope": "181Ta", "quadrupole_coupling_size_MHz": 240, "highest_NQR_line_MHz": 51.5}, "Te1": {"Vzz_1e21_V_per_m2": -17.3, "asymmetry": 0.25}, "Te2": {"Vzz_1e21_V_per_m2": 8.04, "asymmetry": 0.92}, "Te3": {"Vzz_1e21_V_per_m2": -20.5, "asymmetry": 0.01}}}, "structure": {"cell": {"a": 3.645, "b": 13.445, "c": 15.42}, "sites": [["Fe", "4a", 0, 0, 0], ["Ta", "4c", 0, 0.4836, 0.25], ["Te", "4c", 0, 0.8252, 0.25], ["Te", "8f", 0, 0.0968, 0.1461], ["Te", "8f", 0, 0.3892, 0.0752]], "relaxed_in": "r²SCAN+rVV10", "starting_structure": "a guess, made by putting other elements into another crystal's structure, and relaxing or resizing it with learned potentials"}, "ground_state": {"method": "r²SCAN+rVV10", "program": "dft", "energy_above_hull_meV_per_atom": 30, "magnetic_order": "antiferromagnetic", "kind_of_order_is_decided_in_this_method": false}, "notes_on_the_results": {"notes": ["At Ta, a coarser mesh of k-points changes the gradient by 6%.", "By Löwdin's projections, Ta's d orbitals hold 4.06 electrons, and dxy + dx²−y² − (dxz + dyz)/2 − dz² is 0.00, with z along the axis of Vzz. These counts move charge from anions to cations, so they compare only between sites with like neighbours, and to about 0.03 electron. A positive imbalance makes Vzz more positive, but uneven p orbitals, which aren't counted, often outweigh it.", "At Fe, Te1, Te2 and Te3, a coarser mesh of k-points may change the gradient by up to a quarter, or by 0.04 × 10²¹ V/m² where it is small.", "Where the asymmetry is near 1, Vzz's sign and axis say little.", "The remaining notes are on the crystal's structure and ground state.", "The magnetic order is undecided, since the lowest states are too close to rank with confidence."]}, "run_times": {"this_property": ["r²SCAN+rVV10 single point with electric field gradients, 2 runs (28 atoms, spin-polarised): 2.6 min (132 k-points) and 2.8 min (99 k-points) on 16 vCPUs (Intel Xeon).", "r²SCAN+rVV10 single point (28 atoms, 160 k-points, spin-polarised): 4.6 min on 16 vCPUs (Intel Xeon).", "Together these used 2.6 vCPU-hours."]}}